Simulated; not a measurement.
{"material": "amorphous SiO₂/largely crystalline HfO₂ with an oxide layer of 75% Ge and 25% Po", "family": "dipole layers between amorphous silica and largely crystalline hafnia", "design": {"dopant": "Po", "codopant": "Ge", "share": 75}, "added_cations_1e14_per_cm2": {"Ge": 5.44, "Po": 1.81}, "method": "Learned potentials made this structure. NEP89 quenched the two films, and PET-MAD relaxed them, and then, with every mass set to 25 u, melted the middle of the stack at 5000 K, held it at 3200 K for 4.5 ps, cooled it to 1400 K in 9 ps and then to 100 K, and relaxed it. r²SCAN at 500 eV (PAW, Γ point, dipole correction) then relaxed it for up to 12 steps, towards 0.12 eV/Å. Atoms tagged 0 stayed where the potentials put them, and those tagged 2 moved as one body. The undoped stacks' and crystalline oxides' values were calculated beforehand in the DFT code, with the same PAW files. A threshold shift is the vacuum step of a blank, which is the same stack with a layer of HfO₂, less this stack's.", "check_against_measurements": "This method missed its check: for six elements, differences between mean shifts were 0.32 V off, where 0.25 was allowed and predicting no change gives 0.44. That supports a large change's direction, and not its size. The other quantities are unchecked. No measured shift was compared for Ge. No measured shift was compared for Po.", "limits": "There is no silicon channel, gate metal or fixed charge, and the layer was put at the interface by hand. The potentials have no explicit long-range electrostatics. PET-MAD's energies favour large dipoles more than r²SCAN's do, so it probably exaggerates differences between layers. The slab's free faces can set its gap. The melt's height is fixed by an assumed volume for each oxide, which the added thickness mostly repeats.", "note": "This is one small glass. Its step scatters from glass to glass by 0.6 to 1.2 V, depending on the layer, so only the mean of many is a prediction. A state's shares are as the DFT code divides it among the atoms, and another division would give other shares.", "zero_of_the_shifts": "The blank only adds HfO₂ to HfO₂, which should shift nothing, yet its vacuum step lies 0.26 ± 0.05 V from that of the stack with no layer, for an unknown cause. So the zero of these shifts is unsure by about that much, and those from the blank were mostly more negative than the measured ones.", "threshold_shift_of_all_cells_V": {"mean": -0.609, "standard_error": 0.074, "cells": 126, "mean_from_the_stack_with_no_layer": -0.348}, "r2SCAN": {"vacuum_step_hafnia_less_silica_eV": -0.281, "slab_gap_eV": 2.995, "highest_filled_state_shares": {"O": 0.94, "Si": 0.0, "Hf": 0.05, "Ge": 0.0, "Po": 0.0}, "lowest_empty_state_shares": {"O": 0.46, "Si": 0.03, "Hf": 0.02, "Ge": 0.0, "Po": 0.5}, "threshold_shift_V": -1.379, "largest_force_left_eV_per_angstrom": 0.084, "dopants": {"Ge": {"effective_coordination_number": 3.97, "oxygen_bond_angstrom": 1.749, "share_of_its_oxygens_on_Si": 0.2, "share_of_its_oxygens_on_Hf": 0.55}, "Po": {"effective_coordination_number": 3.52, "oxygen_bond_angstrom": 2.057, "share_of_its_oxygens_on_Si": 0.62, "share_of_its_oxygens_on_Hf": 0.25}}, "Si_O_Si_bridges": 42, "oxygens_on_one_Si": 12, "O_O_bonds": 0}, "structure_from_the_learned_potentials": {"cell_angstrom": [10.5, 10.5, 29.0], "elements": "O O O O O O Si O O O O Si O Si O O O O O O Si Si O O O Si O O Si Si O O Si O O O Si Si O O O Si O Si O Si O O O O O Si Si Si O O Si Si O Si O Si O Si O O O Si O O O Si O Hf Hf O O Hf O Hf Hf O O Hf O O Hf O O O O O Hf Hf Hf O O O O O O Hf O Hf O O O Hf O Hf O Hf Hf Hf O O Hf O O O O O O Hf O O O O O O O O Hf O O O Hf Hf O O Hf Hf O O O O O Ge O O O O O Po Po O O Ge O Ge O Ge O O Ge O O Ge", "tags": "011100101001001010101011100101000010110010110100011001110010010011011101122211221122222221111111222122221222111221111121211112221121122121222111111111111111111111111111", "positions_angstrom": [[5.513, 0.102, 5.374], [9.718, 0.568, 9.63], [10.338, 6.494, 12.014], [6.387, 6.852, 10.015], [1.048, 9.253, 6.138], [4.401, 6.578, 8.262], [4.324, 3.34, 9.484], [0.268, 1.223, 5.333], [5.944, 1.062, 12.443], [9.171, 1.807, 7.319], [7.974, 6.078, 5.205], [6.897, 0.905, 11.194], [6.774, 4.021, 6.183], [9.333, 6.546, 7.947], [8.048, 10.385, 11.731], [2.059, 8.61, 8.452], [10.01, 8.949, 11.177], [5.366, 3.629, 8.265], [9.749, 6.566, 9.526], [2.837, 3.448, 8.825], [5.218, 7.608, 9.196], [8.251, 4.642, 5.984], [4.503, 4.447, 10.647], [7.873, 7.399, 12.077], [7.509, 2.525, 18.132], [6.03, 10.327, 8.388], [4.247, 4.987, 6.22], [6.3, 0.168, 9.906], [10.263, 1.562, 8.472], [2.576, 8.711, 9.963], [8.074, 7.434, 7.392], [4.642, 2.486, 5.966], [9.298, 1.867, 5.699], [9.106, 3.44, 5.262], [10.135, 1.044, 12.238], [2.879, 0.58, 5.873], [6.025, 8.909, 15.058], [0.539, 6.395, 10.552], [4.71, 0.629, 7.848], [7.489, 8.835, 5.278], [3.278, 1.086, 12.652], [4.408, 0.924, 6.258], [1.704, 7.525, 10.647], [2.948, 1.215, 11.068], [7.22, 0.104, 7.335], [4.493, 4.873, 12.23], [5.75, 8.758, 8.151], [9.016, 5.047, 7.373], [2.831, 7.26, 6.317], [1.79, 2.36, 10.924], [2.444, 10.244, 10.539], [1.318, 0.357, 6.254], [1.547, 7.996, 7.044], [1.528, 3.48, 9.775], [4.72, 3.558, 13.143], [1.216, 4.949, 10.353], [7.268, 7.373, 5.959], [4.265, 6.544, 6.64], [4.774, 8.794, 14.019], [5.257, 3.793, 6.652], [1.049, 0.831, 7.79], [6.978, 6.218, 11.405], [5.643, 7.14, 5.998], [7.098, 10.354, 5.723], [4.237, 1.88, 10.268], [4.14, 8.318, 10.193], [0.276, 7.023, 7.327], [9.59, 0.01, 11.136], [5.746, 5.907, 12.412], [0.157, 3.016, 9.057], [8.124, 0.929, 5.061], [9.426, 7.834, 12.229], [9.075, 5.389, 20.269], [0.374, 2.009, 23.508], [0.375, 7.264, 23.506], [5.627, 3.162, 23.93], [5.426, 9.696, 16.425], [0.462, 6.042, 19.842], [9.128, 8.414, 23.931], [9.125, 9.849, 22.402], [0.312, 1.345, 19.934], [9.249, 10.218, 20.278], [2.119, 8.412, 23.933], [7.374, 7.266, 23.511], [7.374, 0.76, 21.922], [3.874, 0.76, 21.92], [2.124, 4.598, 22.41], [5.625, 8.414, 23.939], [9.125, 5.972, 23.88], [5.515, 4.786, 20.203], [0.088, 7.895, 19.116], [7.747, 7.9, 18.845], [5.892, 9.029, 18.613], [2.105, 8.672, 18.863], [7.55, 1.224, 19.877], [3.176, 5.671, 12.666], [7.378, 3.486, 22.115], [3.874, 6.011, 21.925], [0.378, 6.003, 21.927], [2.174, 2.03, 19.57], [0.376, 3.477, 22.117], [3.874, 7.262, 23.511], [5.622, 0.722, 23.876], [2.123, 9.847, 22.401], [2.751, 0.442, 15.793], [0.374, 8.727, 22.108], [2.127, 5.97, 23.881], [5.626, 4.603, 22.405], [5.08, 1.577, 15.01], [3.823, 0.948, 19.723], [4.567, 1.717, 17.747], [5.624, 9.85, 22.407], [9.128, 4.6, 22.409], [7.25, 6.131, 19.681], [2.291, 7.329, 20.312], [8.264, 2.467, 13.509], [8.809, 0.494, 14.123], [5.673, 10.081, 20.278], [2.122, 3.159, 23.938], [9.532, 5.863, 15.581], [3.875, 3.485, 22.12], [0.276, 5.098, 18.149], [4.06, 4.703, 17.839], [3.717, 5.967, 19.766], [9.18, 2.362, 20.297], [9.123, 0.719, 23.875], [3.875, 8.734, 22.122], [0.374, 0.753, 21.923], [8.113, 1.2, 15.799], [5.646, 2.154, 19.951], [7.373, 6.012, 21.927], [5.325, 7.28, 19.455], [9.279, 9.29, 18.375], [9.125, 3.162, 23.935], [5.623, 5.972, 23.879], [1.796, 8.312, 15.295], [7.375, 2.016, 23.504], [8.586, 7.539, 15.222], [7.374, 8.734, 22.12], [2.123, 0.717, 23.873], [3.873, 2.012, 23.506], [5.721, 3.565, 18.455], [2.113, 4.804, 20.285], [6.974, 5.059, 18.097], [9.585, 8.423, 13.701], [0.936, 9.66, 17.521], [6.619, 7.502, 15.594], [4.696, 1.844, 13.355], [3.852, 9.743, 18.465], [7.426, 10.35, 18.366], [2.807, 6.882, 17.932], [0.103, 0.257, 14.922], [7.857, 4.882, 11.246], [3.136, 7.516, 13.852], [9.029, 3.225, 11.865], [2.022, 10.123, 20.274], [9.155, 8.786, 16.482], [8.857, 2.068, 17.067], [7.641, 2.269, 10.692], [3.086, 5.67, 16.688], [9.942, 3.188, 16.288], [0.066, 4.801, 16.491], [9.838, 0.998, 18.094], [3.965, 6.398, 15.343], [1.312, 9.931, 15.821], [1.742, 4.894, 15.876], [7.306, 9.612, 14.377], [4.366, 0.693, 16.35]]}, "structure_after_r2SCAN": {"cell_angstrom": [10.5, 10.5, 29.0], "elements": "O O O O O O Si O O O O Si O Si O O O O O O Si Si O O O Si O O Si Si O O Si O O O Si Si O O O Si O Si O Si O O O O O Si Si Si O O Si Si O Si O Si O Si O O O Si O O O Si O Hf Hf O O Hf O Hf Hf O O Hf O O Hf O O O O O Hf Hf Hf O O O O O O Hf O Hf O O O Hf O Hf O Hf Hf Hf O O Hf O O O O O O Hf O O O O O O O O Hf O O O Hf Hf O O Hf Hf O O O O O Ge O O O O O Po Po O O Ge O Ge O Ge O O Ge O O Ge", "tags": "011100101001001010101011100101000010110010110100011001110010010011011101122211221122222221111111222122221222111221111121211112221121122121222111111111111111111111111111", "positions_angstrom": [[5.513, 0.102, 5.374], [9.695, 0.602, 9.642], [10.302, 6.57, 12.045], [6.388, 6.889, 10.013], [1.048, 9.253, 6.138], [4.401, 6.578, 8.262], [4.321, 3.387, 9.501], [0.268, 1.223, 5.333], [5.901, 1.105, 12.473], [9.171, 1.807, 7.319], [7.974, 6.078, 5.205], [6.828, 0.934, 11.203], [6.774, 4.021, 6.183], [9.333, 6.546, 7.947], [8.0, 10.444, 11.738], [2.059, 8.61, 8.452], [9.985, 9.018, 11.226], [5.366, 3.629, 8.265], [9.735, 6.584, 9.528], [2.837, 3.448, 8.825], [5.206, 7.619, 9.199], [8.251, 4.642, 5.984], [4.449, 4.528, 10.637], [7.848, 7.461, 12.09], [7.346, 2.838, 18.149], [6.03, 10.327, 8.388], [4.247, 4.987, 6.22], [6.265, 0.162, 9.914], [10.263, 1.562, 8.472], [2.562, 8.735, 9.968], [8.074, 7.434, 7.392], [4.642, 2.486, 5.966], [9.298, 1.867, 5.699], [9.106, 3.44, 5.262], [10.065, 1.151, 12.234], [2.879, 0.58, 5.873], [5.905, 9.141, 15.175], [0.507, 6.434, 10.586], [4.71, 0.629, 7.848], [7.489, 8.835, 5.278], [3.25, 1.142, 12.661], [4.408, 0.924, 6.258], [1.67, 7.568, 10.658], [2.943, 1.252, 11.076], [7.22, 0.104, 7.335], [4.436, 4.971, 12.233], [5.75, 8.758, 8.151], [9.016, 5.047, 7.373], [2.831, 7.26, 6.317], [1.774, 2.384, 10.916], [2.454, 10.274, 10.536], [1.318, 0.357, 6.254], [1.547, 7.996, 7.044], [1.52, 3.51, 9.772], [4.683, 3.625, 13.094], [1.173, 4.97, 10.371], [7.268, 7.373, 5.959], [4.265, 6.544, 6.64], [4.686, 8.99, 14.103], [5.257, 3.793, 6.652], [1.049, 0.831, 7.79], [6.956, 6.28, 11.425], [5.643, 7.14, 5.998], [7.098, 10.354, 5.723], [4.241, 1.929, 10.291], [4.12, 8.323, 10.188], [0.276, 7.023, 7.327], [9.547, 0.072, 11.168], [5.712, 5.984, 12.409], [0.164, 3.024, 9.037], [8.124, 0.929, 5.061], [9.392, 7.914, 12.288], [8.926, 5.79, 20.377], [0.21, 2.452, 23.609], [0.211, 7.707, 23.607], [5.463, 3.605, 24.031], [5.309, 9.965, 16.518], [0.303, 6.472, 19.947], [8.964, 8.856, 24.032], [8.961, 10.292, 22.503], [0.16, 1.736, 20.03], [9.074, 10.624, 20.369], [1.955, 8.854, 24.033], [7.21, 7.708, 23.612], [7.21, 1.203, 22.023], [3.71, 1.202, 22.02], [1.961, 5.041, 22.51], [5.461, 8.856, 24.04], [8.961, 6.414, 23.981], [5.372, 5.185, 20.304], [-0.042, 8.364, 19.303], [7.597, 8.284, 18.966], [5.746, 9.406, 18.731], [1.978, 9.079, 18.969], [7.393, 1.594, 19.966], [3.159, 5.797, 12.71], [7.214, 3.929, 22.216], [3.71, 6.454, 22.025], [0.214, 6.445, 22.028], [2.024, 2.446, 19.634], [0.212, 3.92, 22.218], [3.71, 7.705, 23.612], [5.458, 1.165, 23.977], [1.959, 10.29, 22.502], [2.67, 0.697, 15.792], [0.21, 9.169, 22.209], [1.963, 6.412, 23.982], [5.462, 5.045, 22.506], [5.024, 1.726, 15.036], [3.662, 1.371, 19.807], [4.42, 2.092, 17.767], [5.46, 10.293, 22.508], [8.964, 5.043, 22.509], [7.097, 6.514, 19.796], [2.166, 7.738, 20.398], [8.206, 2.617, 13.492], [8.741, 0.676, 14.195], [5.517, 10.492, 20.367], [1.958, 3.602, 24.038], [9.368, 6.102, 15.554], [3.711, 3.928, 22.221], [0.051, 5.686, 18.173], [3.906, 5.055, 17.971], [3.576, 6.354, 19.874], [9.018, 2.756, 20.311], [8.959, 1.162, 23.976], [3.711, 9.176, 22.223], [0.21, 1.195, 22.024], [8.109, 1.446, 15.845], [5.488, 2.555, 20.02], [7.209, 6.455, 22.028], [5.177, 7.669, 19.562], [9.129, 9.642, 18.461], [8.961, 3.604, 24.036], [5.459, 6.414, 23.98], [1.725, 8.554, 15.227], [7.211, 2.459, 23.605], [8.432, 7.801, 15.301], [7.21, 9.176, 22.221], [1.959, 1.16, 23.974], [3.71, 2.455, 23.606], [5.591, 3.947, 18.535], [1.937, 5.227, 20.368], [6.858, 5.42, 18.216], [9.488, 8.57, 13.735], [0.844, 9.914, 17.507], [6.475, 7.74, 15.736], [4.655, 1.924, 13.374], [3.712, 10.17, 18.523], [7.28, 10.719, 18.446], [2.679, 7.271, 18.011], [0.05, 0.442, 14.9], [7.828, 4.938, 11.261], [3.105, 7.665, 13.93], [8.945, 3.269, 11.809], [1.868, 10.55, 20.351], [9.043, 8.996, 16.588], [8.729, 2.363, 17.157], [7.543, 2.31, 10.684], [2.92, 5.999, 16.825], [9.838, 3.506, 16.458], [-0.098, 5.146, 16.57], [9.738, 1.296, 18.164], [3.859, 6.602, 15.457], [1.259, 10.148, 15.828], [1.589, 5.227, 15.994], [7.232, 9.782, 14.487], [4.249, 0.972, 16.441]]}, "run_times": ["melt and quench of 2 cells with the learned potential PET-MAD, 64 runs (168 atoms): 3,401 to 5,595 s each on 4 vCPUs (AMD EPYC, Intel Xeon).", "r²SCAN relaxation, 128 runs (168 atoms): 415 to 2,333 s each on 16 vCPUs (AMD EPYC, Intel Xeon).", "HSE06 single point, 4 runs (168 atoms): 967 to 1,011 s each on 16 vCPUs (AMD EPYC)."]}